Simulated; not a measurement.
{"formula": "LiBeP", "space_group": "P4/nmm", "property": "point defect", "of": {"defect": "Be vacancy"}, "method": {"name": "r²SCAN supercell at one k-point, searched from several starting structures in PBEsol, corrected for its size, and set against HSE06's band edges", "program": "VASP 6.6.1, with our DFT code for the band edges and the permittivity, and pydefect 0.10.1 for the correction"}, "notes": ["Charges from +2 to −2 were calculated, in a supercell of 60 atoms whose images lie 10.1 Å apart. There, at one mean-value k-point, away from Γ, VASP relaxed 19 defect structures with PBEsol, and then, with r²SCAN, the best at each charge that the defect held. A relaxation stops, often at its first step in the second functional, once it is predicted to gain under 4 meV more in the first or 8 meV in the second, and that gain is counted. One that runs out of steps may have up to 50 meV left. The size correction (after Kumagai and Oba) uses a static permittivity of 10.9 to 16.4 by axis.", "Aligned by the mean electrostatic potential, HSE06's valence-band top lies 0.30 eV below r²SCAN's, and its conduction-band bottom 0.07 eV below r²SCAN's, whose gap is 1.53 eV with the supercell's settings. Unless it is said below, a deep level stays put while those edges move, so its depth changes by that edge's shift.", "At a charge of 0 or above, the vacancy's holes can bond the anions around it in many ways. So further starting structures brought those anions together, or moved one towards the empty site. The most promising new structures, if any, were also relaxed in r²SCAN, and count where it finds them clearly lower. A still lower one isn't ruled out.", "Only the nearest neighbours are listed, so longer bonds may be left out.", "The remaining notes are on the crystal's structure and ground state.", "The gap in r²SCAN is typically 20 to 30% too narrow, by our tests."], "values": {"host_band_gap_eV": 1.77, "stable_charges": [0, -2], "transition_levels": [{"charges": "0/-2", "above_valence_band_eV": 0.26, "below_conduction_band_eV": 1.51}], "formation_energy_with_fermi_level_at_valence_band_top_eV": {"+2": 2.26, "0": 1.88, "-2": 2.39}, "formation_energy_with_fermi_level_in_mid_gap_eV": 0.62, "growth_for_these_energies": {"favours_the_defect": "most", "chemical_potentials_from_elements_at_0_K_eV": {"Be": -0.77}, "in_equilibrium_with": ["solid LiP from the Materials Project"]}, "opposite_growth": {"chemical_potentials_from_elements_at_0_K_eV": {"Be": 0.0}, "in_equilibrium_with": ["elemental Be"], "adds_to_formation_energy_eV": 0.77}}, "structure": {"origin_choice": 2, "cell": {"a": 3.608, "c": 6.003}, "sites": [["Li", "2c", 0.25, 0.25, 0.3535], ["Be", "2a", 0.75, 0.25, 0], ["P", "2c", 0.25, 0.25, 0.783]], "relaxed_in": "r²SCAN", "starting_structure": "a measured one from the Crystallography Open Database"}, "ground_state": {"method": "r²SCAN", "program": "our DFT code", "energy_above_hull_meV_per_atom": 0, "magnetic_order": "none"}, "notes_on_the_results": {"notes": ["The level (0/−2) takes more than one electron at once (negative U), and there the charge −1 lies 0.16 eV higher by a hydrogen-like estimate. No positive state was found to be stable in the gap (though the crossing (+2/0) lies only 0.19 eV inside the valence band).", "At a charge of −2, its 4 nearest P (at first 2.23 Å away) move about 0.05 Å outwards, and its 4 nearest Be (at first 2.55 Å away) move about 0.05 Å inwards. At a charge of 0, its 4 nearest P (at first 2.23 Å away) move by up to 0.2 Å outwards and 0.5 Å inwards, and its 4 nearest Be (at first 2.55 Å away) move about 0.1 Å inwards, and two P have formed a bond of 2.39 Å.", "At a charge of +2 it or the atoms near it can rearrange, but the best such structure that was found misses being stable by 0.39 eV where it comes nearest: one P atom nearby moves 1.3 Å towards the site, and then has 2 Be at 2.19 to 2.29 Å, 2 P at 2.30 Å and 3 Li at 2.56 to 2.92 Å.", "With the Fermi level less than 0.57 eV below the conduction-band bottom its energy is below zero, so it would form until it had pushed the Fermi level back."], "on_the_method": {"known_error": "This sort of defect wasn't checked systematically, but donors' levels deeper than 0.1 eV were 0.4 eV from measured ones on average, and anion vacancies' 0.6 eV; formation energies were 0.5 eV off for Schottky and Frenkel pairs, nearly all in halides, and a like calculation of neutral oxygen vacancies was 0.8 eV off."}}, "run_times": {"this_property": ["Our DFT code, r²SCAN single point (6 atoms, 128 k-points): 7 s on 4 vCPUs (Intel Xeon Platinum 8259CL).", "Our DFT code, HSE06 single point with band energies (6 atoms, 128 k-points, bands at 3 k-points): 17 s on 16 vCPUs (AMD EPYC).", "Our DFT code, r²SCAN single point with band energies (6 atoms, 216 k-points, bands at 4 k-points): 5 s on 4 vCPUs (AMD EPYC).", "Our DFT code, r²SCAN DFPT Γ-point phonons, permittivity and Born charges with their ground state (6 atoms, 192 k-points, 600-point k-mesh for the density and further k-points of its own for the field's response): 35 s on 4 vCPUs (AMD EPYC).", "pydefect, finite-size charge corrections, 15 runs: 2 to 3 s each on 4 vCPUs (AMD EPYC), summing to 32 s.", "Its runs, timed or not, include those on the perfect crystal, and any on an element, but not those behind its hull of competing phases."]}}